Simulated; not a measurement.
{"formula": "NaB15", "space_group": "Imma", "property": "relaxed structure and ground state", "method": {"name": "RPBE", "program": "dft", "in_general": "The crystal is relaxed with density functional theory in a plane-wave PAW code, using RPBE, a GGA functional, with spin. DFT starts from a learned potential's guess (PET-MAD or PET-OMat) where that lies near the starting structure, and from the starting structure too where the guess goes far. A few collinear magnetic orders are tried wherever a moment survives, and the relaxation keeps the starting symmetry unless such an order lowers it. All this is at 0 K, for perfectly ordered crystals, without zero-point energy, spin–orbit coupling, a Hubbard U or long-range dispersion forces."}, "values": {"volume_Å3_per_atom": 8.07, "density_g_per_cm3": 2.38, "formation_energy_eV_per_atom": -0.051, "band_gap_eV": 0.0, "magnetic_order": "none"}, "structure": {"cell": {"a": 5.884, "b": 10.363, "c": 8.474}, "sites": [["Na", "4e", 0, 0.25, 0.1615], ["B", "4e", 0, 0.25, 0.7541], ["B", "8h", 0, 0.1017, 0.6524], ["B", "8h", 0, 0.1448, 0.8944], ["B", "8h", 0, 0.1648, 0.4534], ["B", "16j", 0.1607, 0.0474, 0.3345], ["B", "16j", 0.2475, 0.0811, 0.5365]], "relaxed_in": "RPBE", "starting_structure": "a calculated one from the Materials Project", "before_relaxation": {"space_group": "Imma", "cell": {"a": 5.837, "b": 10.263, "c": 8.427}, "sites": [["Na", "4e", 0, 0.25, 0.1617], ["B", "4e", 0, 0.25, 0.7557], ["B", "8h", 0, 0.1026, 0.6514], ["B", "8h", 0, 0.1452, 0.8965], ["B", "8h", 0, 0.1648, 0.4522], ["B", "16j", 0.1605, 0.0471, 0.3343], ["B", "16j", 0.2473, 0.0815, 0.5357]]}}, "notes_on_the_results": {"notes": ["Relaxed NaB₁₅: space group Imma, 32 atoms in the primitive cell, 8.07 Å³ per atom, 2.38 g/cm³", "Neighbours: Na has 16 B at 2.51 to 2.90 Å [4 more B at 3.22 Å]. B1 has 4 B (2 at 1.61 and 2 at 1.76 Å). B2 has 7 B (6 at 1.76 to 1.81 and 1 at 2.10 Å). B3 has 4 B (1 at 1.61, 2 at 1.73 and 1 at 2.10 Å) and 1 Na at 2.51 Å. B4 has 6 B (1 at 1.77, 1 at 1.81 and 4 at 1.84 Å) and 1 Na at 2.63 Å. B5 has 6 B at 1.78 to 1.89 Å and 2 Na at 2.73 and 2.90 Å. B6 has 6 B at 1.73 to 1.84 Å and 1 Na at 2.84 Å. The shortest Na–Na distance is 3.30 Å.", "Formation energy: −0.051 eV per atom, from bcc Na (space group Im-3m) and α-rhombohedral B (space group R-3m).", "Magnetism: no moments survive from a start with parallel spins.", "Band gap (RPBE): none, as the valence and conduction bands overlap, by at least 0.05 eV. The density of states at the Fermi level, averaged over about 0.1 eV, is under 0.02 per eV per atom."]}, "run_times": {"this_calculation": ["The learned potential PET-MAD, first guess at the structure, which DFT may not use (32 atoms): 14 s on 4 vCPUs (Intel Xeon).", "RPBE single point, 4 runs (32 atoms): from 11 s (45 k-points, light settings) to 18 s (45 k-points, spin-polarised) on 4 vCPUs (Intel Xeon), summing to 62 s.", "RPBE single point (32 atoms, 360 k-points): 10 s on 16 vCPUs (Intel Xeon).", "RPBE relaxation (32 atoms, 75 k-points, 8 steps): 13 s on 16 vCPUs (Intel Xeon).", "RPBE single point with band energies, 4 runs (32 atoms, 192 k-points): from 8 s (bands at 19 k-points) to 27 s (bands at 516 k-points) on 16 vCPUs, summing to 57 s.", "Together these used 26 vCPU-minutes."]}}